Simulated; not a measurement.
{"material": "amorphous In₆₃W₂₀Zn₁₇ oxide", "family": "amorphous oxide semiconductors", "design": {"base": "In", "second": "Zn", "second_percent": 17, "third": "W", "third_percent": 20, "fourth": null, "fourth_percent": 0}, "nominal_atomic_percent": {"In": 23.2, "O": 63.17, "W": 7.37, "Zn": 6.26}, "method": "One cell of this glass, which learned potentials quenched from the melt and DFT then relaxed. One cell's values scatter about the glass's. Springs kept the hot anions from pairing. So fast a quench leaves more disorder than a real glass has, and the composition may really crystallise or unmix. VASP then calculated the cells in r²SCAN+rVV10 at one k-point, without spin. A cell counts as relaxed if no force is over 0.15 eV/Å. A learned potential proposes how the ions follow a strain or a field, and directions in which it slides are pinned. That can leave one cell's modulus a fifth too high. The moduli are Voigt's averages, an upper bound. Neighbours are counted within 1.32 times the cation's usual distance to its three nearest anions, and their means are over the cations. The mean bond length averages each kind of bond's median. The formation energy is from the elements' crystals and molecules, whose runs had their own cutoff and k-meshes, with no correction. The electrons' responses are plain r²SCAN's. The spectrum is of independent electrons on a finer mesh, with the empty bands raised by HSE06's shift. Tauc's line is fitted where α is 30,000 to 200,000 per cm, and no gap is given where it ends well below the cells' lowest transitions. The index is at 633 nm, from ε∞ in a finite field, with that spectrum's dispersion.", "check_against_measurements": {"summary": "Against measurements on dense films and bulk glasses of oxides and oxynitrides, this method's mean error, and its root-mean-square error in a change, were: density 1% low and 5% (45 cases); Young's modulus 18% low and 21% (29 cases); index 1% high and 3% (34 cases); dielectric constant κ 3% low and 37% (76 cases); Tauc gap 13% low and 23% (31 cases, and 1 with no value). Over amorphous materials of all sorts, they were 1% high and 2% for 50 bond lengths, and 1% high and 13% for 53 coordination numbers. No formation energy or thermal conductivity was compared.", "properties": {"density": {"bar": "met", "least_change_taken_as_resolved": "12%"}, "Young's modulus": {"bar": "missed, with an error in a change of 21% (23% among films), against a bar of 11% and 64% for predicting no change", "least_change_taken_as_resolved": "26%"}, "refractive index": {"bar": "missed, with an error in a change of 4.1% among films, against a bar of 3.5% and 19% for predicting no change", "least_change_taken_as_resolved": "7%"}, "dielectric constant κ": {"bar": "missed, with an error in a change of 37% (45% among films), against a bar of 15% and 90% for predicting no change", "least_change_taken_as_resolved": "57%"}, "mean bond length": {"bar": "missed, with an error in a change of 2.7% among films, against a bar of 2% and 22% for predicting no change", "least_change_taken_as_resolved": "4%"}, "mean coordination number": {"bar": "missed, with an error in a change of 13% (15% among films), against a bar of 10% and 69% for predicting no change", "least_change_taken_as_resolved": "17%"}}}, "atoms_in_the_cell": {"In": 24, "O": 66, "W": 8, "Zn": 6}, "density_g_per_cm3": 6.68, "youngs_modulus_gpa": 91.157, "mean_coordination": 5.316, "mean_bond_length_angstrom": 2.083, "formation_energy_ev_per_atom": -1.888, "bulk_modulus_gpa": 79.984, "shear_modulus_gpa": 34.792, "failures": [], "structure_from_the_learned_potential": {"cubic_cell_side_angstrom": 11.235, "positions_angstrom": {"In": [[3.326, 4.401, 2.616], [6.136, 0.453, 9.677], [10.369, 3.892, 8.054], [8.931, 7.784, 2.688], [7.716, 6.268, 9.092], [2.723, 1.247, 4.302], [5.927, 1.838, 3.481], [5.597, 3.397, 9.237], [0.466, 8.21, 0.464], [11.078, 8.415, 8.937], [0.64, 3.557, 5.229], [8.419, 9.456, 7.577], [8.257, 1.293, 7.421], [8.219, 9.564, 10.76], [0.542, 5.996, 2.482], [1.815, 4.865, 10.699], [0.428, 0.023, 10.968], [8.361, 10.346, 4.677], [3.537, 7.636, 1.69], [7.136, 4.239, 6.218], [3.064, 10.248, 9.356], [5.128, 0.513, 6.606], [0.286, 2.424, 2.121], [6.201, 10.08, 1.858]], "O": [[5.97, 5.904, 5.268], [2.807, 0.164, 11.223], [10.421, 6.753, 4.115], [8.773, 8.097, 9.18], [4.95, 0.872, 1.792], [0.333, 4.392, 0.875], [8.934, 3.679, 0.521], [2.447, 5.926, 1.425], [5.007, 3.702, 6.21], [9.302, 8.509, 5.829], [6.91, 5.439, 11.053], [4.699, 0.308, 4.617], [3.324, 3.444, 0.594], [10.523, 10.13, 7.826], [6.812, 8.05, 7.038], [4.717, 10.792, 8.391], [2.033, 10.477, 4.355], [0.158, 0.076, 1.803], [4.573, 8.473, 5.408], [4.09, 6.204, 7.321], [6.244, 1.803, 7.841], [8.495, 6.059, 6.498], [7.205, 2.342, 10.249], [5.855, 7.389, 9.293], [5.072, 5.921, 1.995], [10.885, 1.918, 11.194], [1.316, 9.549, 10.091], [3.745, 8.1, 10.874], [10.833, 5.004, 6.166], [7.318, 0.111, 3.11], [4.049, 2.866, 3.747], [4.728, 1.851, 10.476], [6.19, 10.19, 11.037], [7.201, 8.387, 4.177], [6.63, 4.781, 8.192], [0.657, 6.788, 10.202], [7.184, 2.685, 4.82], [1.427, 8.25, 2.277], [11.226, 7.301, 7.182], [2.982, 1.472, 6.572], [8.603, 0.583, 0.458], [9.511, 5.24, 9.364], [9.473, 0.616, 5.723], [8.93, 3.169, 6.63], [0.73, 1.794, 4.275], [0.413, 2.23, 7.019], [9.514, 2.123, 9.043], [7.661, 8.636, 1.328], [4.548, 9.107, 2.585], [7.142, 10.763, 6.359], [10.272, 9.551, 10.963], [2.307, 4.094, 6.465], [3.147, 8.354, 8.324], [6.35, 3.443, 1.934], [9.601, 2.143, 2.866], [1.098, 3.721, 8.981], [2.313, 1.682, 2.046], [1.231, 4.285, 3.37], [3.614, 3.138, 8.613], [8.001, 10.939, 8.998], [3.612, 5.544, 9.847], [3.431, 5.699, 4.433], [9.782, 9.687, 3.258], [1.82, 0.888, 8.975], [10.237, 6.838, 1.304], [7.882, 5.854, 2.622]], "W": [[2.146, 2.358, 7.994], [6.139, 7.684, 5.463], [6.645, 5.143, 1.56], [10.047, 6.792, 5.939], [4.103, 7.204, 9.324], [8.967, 2.166, 10.843], [3.648, 1.577, 0.764], [3.824, 5.003, 6.043]], "Zn": [[3.745, 9.749, 4.204], [9.425, 0.267, 2.251], [0.645, 9.997, 3.15], [10.092, 5.305, 11.186], [11.086, 0.358, 6.761], [9.069, 2.27, 4.654]]}}, "structure_relaxed_by_dft": {"cubic_cell_side_angstrom": 11.215, "positions_angstrom": {"In": [[3.222, 4.436, 2.702], [6.052, 0.725, 9.604], [10.422, 3.948, 8.101], [8.785, 7.781, 2.592], [7.767, 6.276, 8.608], [2.628, 1.175, 4.352], [5.885, 1.692, 3.536], [5.372, 3.808, 9.784], [0.473, 8.571, 0.466], [0.055, 8.696, 8.762], [0.627, 3.506, 5.298], [8.483, 9.39, 7.453], [8.675, 1.19, 7.6], [8.272, 9.571, 10.558], [0.476, 6.119, 2.441], [1.807, 4.976, 10.724], [0.621, 0.179, 10.671], [8.321, 10.257, 4.515], [3.524, 7.548, 1.758], [6.923, 3.535, 6.557], [3.647, 9.993, 9.935], [5.261, 0.104, 6.607], [0.19, 2.794, 1.951], [6.11, 10.12, 1.675]], "O": [[5.597, 6.238, 5.329], [2.844, 0.255, 0.096], [10.352, 6.709, 4.045], [8.839, 8.072, 9.052], [4.779, 0.644, 1.952], [0.143, 4.631, 0.819], [8.785, 3.589, 0.699], [2.407, 5.884, 1.451], [4.906, 3.751, 5.813], [9.318, 8.503, 5.722], [6.543, 5.088, 11.083], [4.611, 0.343, 4.696], [2.951, 3.42, 0.75], [10.512, 10.412, 7.595], [6.842, 7.787, 7.175], [4.503, 11.163, 8.469], [2.008, 10.372, 4.373], [0.298, 10.543, 1.397], [4.587, 8.812, 5.627], [4.056, 6.11, 7.543], [6.541, 1.591, 7.461], [8.629, 6.068, 6.572], [7.205, 2.397, 10.115], [6.017, 7.253, 9.513], [5.037, 5.697, 2.18], [10.786, 1.828, 0.166], [1.587, 9.601, 9.974], [3.781, 7.961, 10.924], [10.954, 5.087, 6.181], [7.185, 0.039, 3.083], [3.912, 2.614, 3.286], [4.759, 2.062, 10.881], [5.709, 10.262, 10.831], [7.19, 8.257, 4.062], [6.496, 4.663, 8.228], [0.663, 6.944, 10.237], [7.195, 2.764, 4.665], [1.471, 8.122, 2.33], [0.098, 7.462, 7.098], [2.804, 1.506, 6.558], [8.451, 0.503, 0.452], [9.373, 5.189, 9.37], [9.24, 0.548, 5.653], [8.997, 3.113, 6.687], [0.614, 1.548, 4.687], [0.397, 2.399, 7.156], [9.647, 2.159, 9.203], [7.646, 8.784, 1.128], [4.637, 8.966, 2.609], [6.921, 10.052, 6.088], [10.336, 9.761, 10.419], [2.364, 4.149, 6.448], [3.594, 8.433, 8.408], [6.359, 3.221, 2.035], [9.793, 1.865, 2.837], [1.217, 3.935, 8.986], [1.926, 1.522, 2.118], [1.06, 4.228, 3.365], [3.801, 3.093, 8.565], [7.833, 10.844, 8.893], [3.794, 5.415, 10.059], [3.187, 5.763, 4.447], [9.789, 9.632, 3.168], [1.762, 1.16, 9.152], [10.22, 7.146, 1.216], [7.917, 5.816, 2.442]], "W": [[2.211, 2.444, 8.019], [6.132, 7.926, 5.538], [6.593, 4.921, 1.643], [10.122, 6.797, 5.902], [4.286, 7.065, 9.321], [8.877, 2.156, 10.925], [3.507, 1.623, 1.067], [3.836, 5.136, 6.018]], "Zn": [[3.756, 9.732, 4.117], [9.735, 0.089, 2.007], [0.674, 9.81, 3.179], [10.211, 5.868, 10.906], [11.21, 0.452, 6.226], [8.987, 2.165, 4.516]]}}, "run_times": ["melt and quench on the learned potential PET-MAD-S 1.6 (with VASP's single points, to correct its pressure), 6 runs (99 to 104 atoms): 2,291 to 4,394 s each on 16 vCPUs (AMD EPYC, Intel Xeon).", "r²SCAN+rVV10 relaxation in VASP, 6 runs (99 to 104 atoms): 2,232 to 10,559 s each on 16 vCPUs (AMD EPYC, Intel Xeon).", "r²SCAN response to a field in VASP, 4 runs (99 to 104 atoms): 1,543 to 2,847 s each on 16 vCPUs (AMD EPYC, Intel Xeon).", "r²SCAN+rVV10 force constants in VASP, 4 runs (99 to 104 atoms): 1,331 to 1,859 s each on 16 vCPUs (AMD EPYC, Intel Xeon).", "r²SCAN+rVV10 elastic constants in VASP, 5 runs (99 to 104 atoms): 2,603 to 3,294 s each on 16 vCPUs (AMD EPYC, Intel Xeon).", "HSE06 levels in VASP, 4 runs (99 to 104 atoms): 384 to 502 s each on 16 vCPUs (AMD EPYC, Intel Xeon).", "r²SCAN optical spectrum in VASP, 4 runs (99 to 104 atoms): 1,051 to 3,548 s each on 16 vCPUs (AMD EPYC, Intel Xeon)."]}